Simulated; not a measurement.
{"formula": "Mg2Ge2As3P", "space_group": "C2", "property": "second-order optical susceptibility", "method": {"name": "r²SCAN perturbation theory to third order, for the electrons at low frequency with the ions held", "program": "The DFT code, with our own scripts for the figures over directions", "known_error": "In our tests on CdTe, ZnGeP₂, GaAs and ZnO, whose gaps in r²SCAN are under 1.5 eV, the largest entries were 1.2, 1.2, 1.35 and 3.2 times those measured with infrared light (ZnO's by Zu et al., arXiv:2304.14532), and a smaller entry was far rougher."}, "notes": ["The response has local fields but no excitons, and keeps r²SCAN's own gap, which is about 1.5 eV on its k-mesh, though a mesh can miss the band edges.", "d is half of χ⁽²⁾, in Voigt's notation with x along a, y along b and z normal to both. Symmetry, and Kleinman's at low frequency, gives the entries that aren't listed, and all change sign in the inverted crystal.", "A powder's d is Kurtz and Perry's root mean square over orientations, which ignores phase matching. The largest d is a size, without its sign.", "The remaining notes are on the crystal's structure and ground state.", "The gap in r²SCAN is typically 20 to 30% too narrow, by our tests."], "structure": {"cell": {"a": 12.411, "b": 5.931, "c": 5.892, "beta": 117.86}, "sites": [["Mg", "4c", 0.1209, 0, 0.8637], ["Ge", "4c", 0.1235, 0.488, 0.3786], ["As", "2a", 0, 0.7149, 0], ["As", "4c", 0.2501, 0.7412, 0.727], ["P", "2b", 0, 0.2741, 0.5]], "relaxed_in": "r²SCAN", "starting_structure": "a calculated one from the Open Quantum Materials Database"}, "values": {"powder_d_pm_per_V": 88.7, "largest_d_with_pump_and_harmonic_polarised_alike_pm_per_V": 122, "light_polarised_for_that_d": "at θ = 75° from z and φ = 143° from x", "d_pm_per_V": {"d16": -84.6, "d23": 81.3, "d14": 64.2, "d22": 4.13}, "refractive_indices_for_light_polarised": {"along b": 3.046, "at θ = 25° from z and φ = 180° from x": 3.052, "at θ = 65° from z and φ = 0° from x": 3.181}, "miller_ratio_pm_per_V": 0.141}, "ground_state": {"method": "r²SCAN", "program": "dft", "energy_above_hull_meV_per_atom": 12, "magnetic_order": "none"}, "notes_on_the_results": {"notes": ["Miller's ratio is the powder's d over the cube of the mean linear susceptibility. The run bounds its own numerical error at 0.14 pm/V in an entry of d."]}, "run_times": {"this_property": ["r²SCAN DFPT Raman tensors and χ⁽²⁾ with their ground state (8 atoms, 4×4×4 k-mesh, 8×8×8 k-mesh for the density and further k-points of its own for the field's response): 9.8 min on 16 vCPUs (AMD EPYC)."]}}